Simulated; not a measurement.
{"formula": "Ca3MnN4", "space_group": "Pnma", "property": "electronic permittivity and Born charges", "method": {"name": "HSE06 perturbation theory, with the ions held, on the structure from r²SCAN, in its magnetic order", "program": "dft", "known_error": "In our tests of HSE06 on 15 magnetic insulators, beside four in which it gave no value or didn't finish, the electronic permittivity was typically 6% from the measured one, and no crystal's mean error was much over 10%, except in two compounds of Eu, whose values were 20 and 51% too high."}, "notes": ["HSE06, or a U, can also open a gap in a crystal that is really a metal, and an insulator's response then doesn't apply to it.", "The indices and the reflectance, at normal incidence, hold well below the gap and above the vibrations, and the polarisability is by Clausius and Mossotti's relation. A single permittivity is a mean over directions, and the single index and the reflectance follow from the mean electronic permittivity. The principal indices are listed lowest first, and the birefringence is their spread.", "Tensors have x along a and y in the plane of a and b, and a Born tensor is that of the atom at its site's listed position, with a row for each direction of the field. An element's sites are numbered in the structure's order.", "The structure's stability wasn't tested in HSE06.", "The remaining notes are on the crystal's structure and ground state.", "r²SCAN can give a metal moments that are too large, or that the real one lacks, and can choose the wrong order."], "caution": "Some of these results are doubtful; see the notes after them.", "values": {"electronic_permittivity": 7.0, "refractive_index": 2.65, "principal_refractive_indices": [2.468, 2.556, 2.897], "birefringence": 0.429, "reflectance_below_the_gap": 0.204, "electronic_polarisability_Å3_per_formula_unit": 17.0, "electronic_permittivity_tensor": [[6.53, 0, 0], [0, 8.39, 0], [0, 0, 6.09]], "born_charges_e": [{"site": "Ca1", "mean": 3.14, "tensor": [[3.24, 0, -0.18], [0, 2.93, 0], [-0.18, 0, 3.25]]}, {"site": "Ca2", "mean": 2.28, "tensor": [[2.17, -0.7, -0.22], [-0.41, 2.62, -0.19], [-0.36, -0.17, 2.05]]}, {"site": "Mn", "mean": 4.38, "tensor": [[3.6, 0, -0.4], [0, 6.78, 0], [-0.85, 0, 2.75]]}, {"site": "N1", "mean": -2.88, "tensor": [[-2.07, 0, 0.57], [0, -2.05, 0], [0.3, 0, -4.52]]}, {"site": "N2", "mean": -2.74, "tensor": [[-4.18, 0, 0.9], [0, -2.04, 0], [0.22, 0, -1.98]]}, {"site": "N3", "mean": -3.23, "tensor": [[-2.46, -0.75, -0.28], [-1.03, -5.43, -1.05], [-0.41, -1.03, -1.8]]}]}, "structure": {"cell": {"a": 7.02, "b": 8.268, "c": 7.37}, "sites": [["Ca", "4c", 0.1461, 0.25, 0.0547], ["Ca", "8d", 0.0572, 0.5436, 0.2825], ["Mn", "4c", 0.2154, 0.25, 0.509], ["N", "4c", 0.192, 0.25, 0.7449], ["N", "4c", 0.4921, 0.25, 0.0861], ["N", "8d", 0.1685, 0.5747, 0.953]], "relaxed_in": "r²SCAN", "starting_structure": "a calculated one from the Alexandria database"}, "ground_state": {"method": "r²SCAN", "program": "dft", "energy_above_hull_meV_per_atom": 31, "magnetic_order": "ferromagnetic"}, "notes_on_the_results": {"notes": ["The crystal has no gap in r²SCAN, and a separate run found one of 0.84 eV in HSE06.", "Where the gap without exact exchange is narrow or closed, as it is here, HSE06's electronic permittivity can be far off.", "The remaining notes are on the crystal's structure and ground state.", "Without a U, r²SCAN may turn an insulating nitride with moments into a metal: in our tests HSE06 opened a gap of over 0.3 eV in 12 of 40 such metals."]}, "run_times": {"this_property": ["HSE06 single point (32 atoms, 3×3×3 k-mesh, spin-polarised): 1.8 min on 16 vCPUs (Intel Xeon).", "HSE06 DFPT permittivity and Born charges with their ground state (32 atoms, 3×3×3 k-mesh, further k-points of its own for the field's response, spin-polarised): 53 min on 32 vCPUs (Intel Xeon).", "Together these used 29 vCPU-hours."]}}